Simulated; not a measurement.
{"formula": "LaPd3Se4", "space_group": "Pm-3n", "property": "band gap", "method": {"name": "HSE06, without phonons or spin–orbit coupling", "program": "dft", "known_error": "In our tests HSE06 closed several narrow gaps, of up to 0.3 eV, and an optical one of 0.75 eV. A zero can also be false where the real crystal has a lower symmetry."}, "notes": ["The calculation keeps the crystal's symmetry, so it could miss a gap that needs orbitals or charges to order, or atoms to pair."], "structure": {"cell": {"a": 7.079}, "sites": [["La", "2a", 0, 0, 0], ["Pd", "6c", 0.25, 0, 0.5], ["Se", "8e", 0.25, 0.25, 0.25]], "relaxed_in": "r²SCAN", "starting_structure": "a calculated one, made by putting other elements into a structure from the Materials Project or the Crystallography Open Database and relaxing it with the learned potential PET-OMat"}, "values": {"band_gap_eV": 0.0}, "ground_state": {"method": "r²SCAN", "program": "dft", "energy_above_hull_meV_per_atom": 0, "band_gap_eV": 0.0, "magnetic_order": "none"}, "run_times": {"this_property": ["HSE06 single point with band energies (16 atoms, 54 k-points, bands at 6 k-points): 4.3 min on 16 vCPUs (Intel Xeon).", "HSE06 single point (16 atoms, 54 k-points): 2.1 min on 16 vCPUs (AMD EPYC).", "Together these used 1.7 vCPU-hours."]}}